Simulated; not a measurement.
{"formula": "Cs3AsS4", "space_group": "Pnma", "property": "point defect", "of": {"defect": "Mo on As's site"}, "method": {"name": "r²SCAN+rVV10 supercell at one k-point, searched from several starting structures in PBEsol, corrected for its size, and set against HSE06's band edges", "program": "VASP 6.6.1, with our DFT code for the band edges and the permittivity, and pydefect 0.10.1 for the correction"}, "notes": ["Charges from +1 to −1 were calculated, in a supercell of 64 atoms whose images lie 13.7 Å apart. There, at one mean-value k-point, away from Γ, VASP relaxed twelve defect structures with PBEsol, and then, with r²SCAN+rVV10, the best at each charge that the defect held. A relaxation stops, often at its first step in the second functional, once it is predicted to gain under 4 meV more in the first or 8 meV in the second, and that gain is counted. One that runs out of steps may have up to 50 meV left. The size correction (after Kumagai and Oba) uses a static permittivity of 6.5 to 8.5 by axis.", "Where Mo has a partly filled d or f shell, its levels are less sure, since r²SCAN misplaces such a shell.", "The remaining notes are on the crystal's structure and ground state.", "The gap in r²SCAN+rVV10 is typically 20 to 30% too narrow, by our tests."], "caution": "Some of these results are doubtful; see the notes after them.", "structure": {"cell": {"a": 9.691, "b": 11.579, "c": 9.68}, "sites": [["Cs", "4c", 0.1577, 0.25, 0.0938], ["Cs", "8d", 0.0373, 0.5391, 0.2956], ["As", "4c", 0.2255, 0.25, 0.522], ["S", "4c", 0.018, 0.25, 0.4343], ["S", "4c", 0.2129, 0.25, 0.746], ["S", "8d", 0.1682, 0.5948, 0.9551]], "relaxed_in": "r²SCAN+rVV10", "starting_structure": "a calculated one from the Alexandria database"}, "values": {"host_band_gap_eV": 3.47, "stable_charges": [1, 0, -1], "transition_levels": [{"charges": "+1/0", "above_valence_band_eV": 1.95, "below_conduction_band_eV": 1.52}, {"charges": "0/-1", "above_valence_band_eV": 2.96, "below_conduction_band_eV": 0.51}], "formation_energy_with_fermi_level_at_valence_band_top_eV": {"+1": -1.91, "0": 0.04, "-1": 3.0}, "formation_energy_with_fermi_level_in_mid_gap_eV": -0.17, "growth_for_these_energies": {"favours_the_defect": "most", "chemical_potentials_from_elements_at_0_K_eV": {"Mo": -1.84, "As": -0.75}, "in_equilibrium_with": ["solid Cs₃MoS₄ (structure by analogy)"]}, "unpaired_electrons": {"+1": 0, "0": 1, "-1": 2}, "capture_of_a_carrier": {"charge_before": 0, "captures": "hole", "zero_phonon_line_eV": 1.95, "relaxation_energy_eV": 0.55, "mean_phonon_energy_meV": 40, "huang_rhys_factor": 13.5, "classical_barrier_to_nonradiative_capture_eV": 0.91, "emission_peak_if_radiative_eV": 1.41, "emission_width_at_300_K_eV": 0.43}}, "ground_state": {"method": "r²SCAN+rVV10", "program": "our DFT code", "energy_above_hull_meV_per_atom": 0, "magnetic_order": "none"}, "notes_on_the_results": {"notes": ["Aligned by the mean electrostatic potential, HSE06's valence-band top lies 0.44 eV below r²SCAN+rVV10's, and its conduction-band bottom 0.33 eV above r²SCAN+rVV10's, whose gap is 2.70 eV with the supercell's settings. Unless it is said below, a deep level stays put while those edges move, so its depth changes by that edge's shift.", "At a charge of +1, it has 4 S at 2.20 Å, where As had 4 S at 2.17 Å. At a charge of 0, with one unpaired electron and 92% of the atoms' spin on one Mo, it has 4 S at 2.25 Å, where As had 4 S at 2.17 Å. At a charge of −1, with two unpaired electrons and 91% of the atoms' spin on one Mo, it has 4 S at 2.30 Å, where As had 4 S at 2.17 Å.", "At a charge of 0 the defect can capture a hole from the valence-band top, which frees 1.95 eV. The atoms then move, by 3.9 amu^½ Å in mass-weighted distance, and give 0.55 eV to phonons, so the emission peaks at 1.41 eV. Of that relaxation, 0.21 eV is the correction for the cell's size, mostly for the ions' polarisation beyond it. The motion and its forces are only those within the cell. By the forces that set off that motion, the phonons' mean energy is 40 meV, and so the Huang–Rhys factor is 13. That makes the band 0.35 eV wide at half its height in the cold, and 0.43 eV at 300 K. The two states' parabolas cross 0.91 eV up, which is the classical barrier to capture without light. Any error in HSE06's gap passes into these energies. Stiff modes rule the phonons' mean energy, so the Huang–Rhys factor is a lower bound. The hole is taken from its band's edge, though by this method it first traps itself in this crystal, by 0.51 eV, which would lower the zero-phonon line by as much. In our tests in GaN, this method's emission peaks were 0.15 to 0.9 eV too low.", "With the Fermi level less than 1.91 eV above the valence-band top, or less than 0.47 eV below the conduction-band bottom, its energy is below zero, so it would form until it had pushed the Fermi level back.", "By this method, the last electron at a charge of −1 is bound hardly more deeply, if at all, than one that traps itself in the perfect crystal, which gains 0.60 eV with its self-interaction avoided. So it may belong or pass to the host, and that charge may not be stable. Each charge's spin was chosen at a k-point that splits degenerate levels, and in PBEsol unless another came close there, so a higher one may be the true one. Only the nearest neighbours are listed, so longer bonds may be left out. HSE06 often makes so wide a gap too narrow, by a few tenths of an eV or, in the widest, by over 2 eV, so levels may lie further from one edge or both than is given, and one just inside the true gap may be missed. The edges' error also passes into the formation energies of charged states, and of those with a shallow or localised carrier."], "on_the_method": {"known_error": "Twenty donors' levels were 0.15 eV from measured ones on average, but the seven deeper than 0.1 eV were 0.4 off and the worst 1.4; formation energies were 0.5 eV off for Schottky and Frenkel pairs, nearly all in halides, and a like calculation of neutral oxygen vacancies was 0.8 eV off."}}, "run_times": {"this_property": ["Our DFT code, r²SCAN single point (32 atoms, 8 k-points): 21 s on 4 vCPUs (Intel Xeon).", "Our DFT code, r²SCAN single point (32 atoms, 36 k-points): 8 s on 16 vCPUs (AMD EPYC).", "Our DFT code, r²SCAN single point with band energies, 3 runs (32 atoms): from 9 s (3×3×3 k-mesh, bands at 4 k-points) to 41 s (8 k-points, bands at 46 k-points) on 16 vCPUs, summing to 64 s.", "Our DFT code, HSE06 single point (32 atoms, 4 k-points): 92 s on 32 vCPUs (Intel Xeon).", "Our DFT code, r²SCAN DFPT Γ-point phonons, permittivity and Born charges with their ground state (32 atoms, 3×3×3 k-mesh, further k-points of its own for the field's response): 3.9 min on 16 vCPUs (Intel Xeon).", "pydefect, finite-size charge corrections, 13 runs: 2 to 4 s each on 4 vCPUs (AMD EPYC), summing to 33 s.", "Its runs, timed or not, include those on the perfect crystal, and any on an element, but not those behind its hull of competing phases."]}}